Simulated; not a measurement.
{"formula": "NiRh5Ga6", "space_group": "C2/m", "property": "relaxed structure and formation energy", "method": {"name": "r²SCAN", "program": "dft", "known_error": "On alloys and other crystals with few anions or none in our tests, it missed measured formation enthalpies by 0.05 eV per atom and volumes by 1.5% on average. Its competing phases and elements may have used any of our builds. Put on one zero, their energies agreed within 0.13 meV per atom in nine of ten, but about one magnetic run in fifty ended in another state."}, "notes": ["A learned potential took the relaxation's first steps, and DFT finished it. No distortion of lower symmetry was looked for, except any that an order of spins or orbitals brings, so the crystal may be unstable against one.", "The hull is built from a list of measured and predicted phases of these elements, in the same method. Most of those were relaxed by a learned potential and then loosely by DFT, which in a few left the potential's cell as it was.", "In our tests the cohesive energies of 22 transition metals missed by 0.4 eV per atom on average, and a compound carries its elements' errors in proportion.", "The states at the Fermi level are averaged over about 0.1 eV.", "A label such as Rh1 counts that element's sites, in the structure's order.", "The formation energy is relative to ferromagnetic fcc Ni, fcc Rh and α-Ga.", "Our list of phases has no other structure of this formula, so none was compared."], "structure": {"cell": {"a": 13.207, "b": 5.826, "c": 4.292, "beta": 104.31}, "sites": [["Ni", "2a", 0, 0, 0], ["Rh", "2b", 0, 0.5, 0], ["Rh", "4i", 0.167, 0, 0.6881], ["Rh", "4i", 0.3339, 0, 0.3365], ["Ga", "4h", 0, 0.243, 0.5], ["Ga", "8j", 0.1646, 0.2467, 0.173]], "relaxed_in": "r²SCAN", "before_relaxation": {"source": "a calculated one from the Alexandria database", "space_group": "C2/m", "cell": {"a": 13.373, "b": 5.895, "c": 4.35, "beta": 104.11}, "sites": [["Ni", "2a", 0, 0, 0], ["Rh", "2b", 0, 0.5, 0], ["Rh", "4i", 0.1661, 0, 0.6868], ["Rh", "4i", 0.3343, 0, 0.3393], ["Ga", "4h", 0, 0.2437, 0.5], ["Ga", "8j", 0.165, 0.2469, 0.1722]]}}, "values": {"formation_energy_eV_per_atom": -0.646, "energy_above_hull_meV_per_atom": 27, "cohesive_energy_eV_per_atom": 4.72, "band_gap_eV": 0.0, "states_at_fermi_level_per_eV_per_atom": 0.29, "unenhanced_sommerfeld_coefficient_mJ_per_K2_per_mol_of_atoms": 0.69, "density_g_per_cm3": 10.29, "volume_Å3_per_atom": 13.33, "magnetic_order": "none", "dimensions_of_bonding": 3, "is_polar": false, "nearest_neighbours_Å": {"Rh–Ga": 2.54, "Ni–Ga": 2.56}, "neighbours": {"Ni": "8 Ga (4 at 2.56 and 4 at 2.57 Å) and 4 Rh (2 at 2.85 and 2 at 2.91 Å)", "Rh1": "8 Ga (4 at 2.58 and 4 at 2.62 Å), 4 Rh (2 at 2.91 and 2 at 3.14 Å) and 2 Ni at 2.91 Å", "Rh2": "8 Ga at 2.54 to 2.63 Å, 1 Ni at 2.85 Å and 4 Rh (2 at 2.91, 1 at 2.96 and 1 at 3.09 Å)", "Rh3": "8 Ga at 2.57 to 2.64 Å and 6 Rh at 2.91 to 3.14 Å", "Ga1": "2 Ni at 2.57 Å, 6 Rh (2 at 2.58, 2 at 2.61 and 2 at 2.62 Å) and 4 Ga (1 at 2.83, 2 at 2.86 and 1 at 2.99 Å)", "Ga2": "7 Rh at 2.54 to 2.64 Å, 1 Ni at 2.56 Å and 4 Ga at 2.86 to 2.99 Å"}, "lowest_mixture_of_other_formulas": [{"formula": "RhGa", "space_group": "Pm-3m", "share_of_atoms": 0.833, "formation_energy_eV_per_atom": -0.727, "structure_is_from": "the Materials Project"}, {"formula": "NiGa", "space_group": "P6/mmm", "share_of_atoms": 0.167, "formation_energy_eV_per_atom": -0.402, "structure_is_by_analogy": true}], "energy_above_that_mixture_meV_per_atom": 27}, "notes_on_the_results": {"notes": ["The NiGa in the mixture lies 41 meV per atom below a measured form, which is in space group Pm-3m (COD 1523760).", "The relaxed crystal is itself among the listed phases, one from Alexandria.", "No lower state came from starting with parallel or opposed spins."]}, "run_times": {"relaxation_and_ground_state": ["The learned potential PET-OMat, first guess at the structure, which DFT may not use (12 atoms): 8 s on 4 vCPUs (AMD EPYC).", "r²SCAN single point, 4 runs (12 atoms): from 15 s (192 k-points, light settings) to 23 s (60 k-points, spin-polarised) on 4 vCPUs (AMD EPYC), summing to 81 s.", "r²SCAN single point, 8 runs: from 9 s (12 atoms, 192 k-points, spin-polarised, light settings) to 40 s (24 atoms, 120 k-points, spin-polarised, light settings) on 16 vCPUs (AMD EPYC), summing to 2.7 min.", "r²SCAN relaxation, 2 runs (12 atoms): 14 s (224 k-points, 7 steps) and 23 s (540 k-points, 5 steps) on 16 vCPUs (AMD EPYC).", "r²SCAN single point with band energies (12 atoms, 324 k-points, bands at 414 k-points): 24 s on 16 vCPUs (AMD EPYC).", "Together these used 65 vCPU-minutes."]}}